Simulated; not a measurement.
{"material": "an amorphous solid of 65.0% SiO₂, 5.0% B₂O₃, 17.6% K₂O, 7.5% CaO, 4.9% MgO by moles", "nominal_atomic_percent": {"B": 3.36, "Ca": 2.52, "K": 11.83, "Mg": 1.65, "O": 58.8, "Si": 21.84}, "how_its_cells_were_made": "The learned potential PET-MAD-S 1.6 cooled 6 melts of about 101 atoms (starting temperature 3700 to 4400 K) at 100 to 120 K/ps, with its pressure corrected to DFT's, to 45% of their starting temperature, and then to 300 K in a few ps. VASP, in r²SCAN+rVV10 without spin, then relaxed each glass's atoms and volume at 0 K. Springs kept the hot anions from pairing. So fast a quench leaves more disorder than a real glass has, and the composition may really crystallise or unmix.", "caution": "Some of these results are doubtful; see the notes after them.", "cell": "Number 5 of 6. One cell's values scatter about the glass's.", "atoms_in_the_cell": {"B": 3, "Ca": 3, "K": 11, "Mg": 1, "O": 58, "Si": 22}, "structure": {"method": "A learned potential's quench, last relaxed in r²SCAN+rVV10 by our DFT code.", "cubic_cell_side_angstrom": 11.318, "positions_angstrom": {"B": [[2.22, 9.64, 4.78], [5.94, 2.53, 10.23], [6.04, 6.67, 5.17]], "Ca": [[1.26, 7.12, 1.24], [5.83, 7.34, 9.97], [9.54, 8.46, 10.56]], "K": [[9.07, 2.78, 4.43], [5.52, 10.85, 9.91], [8.97, 1.46, 8.43], [2.44, 3.15, 11.24], [3.42, 5.01, 6.75], [10.83, 0.59, 0.82], [7.51, 2.25, 1.32], [0.1, 9.7, 7.25], [2.38, 10.17, 11.24], [4.32, 0.71, 3.09], [6.97, 3.83, 7.29]], "Mg": [[8.02, 5.6, 0.24]], "O": [[10.74, 7.07, 8.24], [0.74, 7.53, 10.44], [5.47, 11.05, 5.57], [10.27, 5.19, 3.41], [1.3, 9.96, 3.86], [9.04, 0.83, 2.77], [0.75, 3.65, 6.77], [0.62, 1.09, 7.18], [11.3, 7.61, 3.45], [4.88, 9.99, 1.04], [0.36, 5.2, 1.13], [8.88, 8.79, 6.9], [2.5, 1.98, 8.82], [0.13, 2.72, 9.19], [4.64, 7.25, 0.95], [7.24, 10.68, 7.42], [9.43, 10.22, 9.01], [3.96, 8.75, 9.7], [2.05, 7.65, 8.08], [2.92, 10.65, 5.39], [7.82, 7.6, 0.61], [8.99, 6.21, 10.0], [6.03, 5.49, 2.51], [3.73, 8.6, 2.96], [6.63, 3.05, 3.54], [10.98, 2.93, 2.35], [0.19, 9.27, 1.51], [9.6, 6.83, 5.35], [7.56, 1.56, 6.14], [4.94, 2.17, 10.91], [9.08, 4.36, 1.2], [0.67, 2.01, 4.62], [4.73, 7.0, 4.92], [6.45, 5.35, 5.04], [6.04, 5.32, 11.22], [8.28, 9.76, 2.1], [4.31, 4.26, 4.04], [7.12, 2.7, 9.79], [8.69, 7.29, 3.01], [10.12, 9.92, 3.87], [9.99, 4.53, 8.12], [8.25, 6.3, 7.47], [1.8, 1.36, 2.16], [4.03, 0.33, 7.65], [7.4, 8.69, 9.2], [1.14, 5.24, 8.88], [7.79, 10.62, 4.67], [4.76, 3.0, 7.89], [4.59, 6.73, 8.17], [2.68, 6.27, 3.43], [2.43, 8.31, 5.12], [6.93, 7.59, 5.59], [6.26, 8.28, 2.69], [4.14, 9.1, 7.09], [1.92, 3.79, 3.24], [2.84, 2.19, 6.21], [3.73, 4.85, 1.49], [0.72, 0.15, 9.75]], "Si": [[4.19, 10.56, 6.45], [3.69, 8.05, 8.29], [1.05, 2.41, 3.04], [5.94, 4.41, 3.76], [3.67, 1.93, 7.65], [0.03, 9.25, 3.1], [7.07, 0.09, 5.92], [10.51, 4.46, 1.91], [8.2, 9.61, 8.18], [5.15, 5.69, 1.16], [0.91, 6.9, 8.99], [8.77, 10.73, 3.37], [0.21, 4.06, 8.26], [1.23, 2.21, 6.12], [9.97, 6.72, 3.79], [9.47, 6.04, 8.51], [4.93, 8.65, 1.83], [7.76, 8.23, 2.08], [1.0, 1.35, 8.81], [3.45, 7.53, 4.14], [8.4, 7.4, 6.27], [3.15, 4.75, 3.04]]}}, "density": {"method": "The volume that VASP's r²SCAN+rVV10 gave after the learned potential's quench.", "known_error": "It was 4% from the measured density (root mean square) in 45 oxide glasses and dense films.", "g_per_cm3": 2.47}, "thermal_conductivity": {"method": "Calculated by the harmonic theory of Allen and Feldman, in r²SCAN+rVV10 without spin, by our plane-wave PAW DFT code. That relaxed the cell's atoms again at its volume, to 0.003 eV/Å, and found its force constants by perturbation theory, at 500 eV and Γ. They were interpolated to 4×4×4 wavevectors, with the long-ranged forces of the Born charges. A mode's diffusivity sums its couplings to the others by the heat flux, and we gave that sum's delta function a Gaussian's standard deviation of 1.3 meV, which is four spacings of the lower half of the modes. The modes have Bose–Einstein statistics, and the structure is frozen at every temperature. Anharmonicity, the long free paths of sound waves, any electrons' heat and a film's interfaces are left out.", "known_error": "It usually reads low, and it failed its check on films. For about 55 bulk oxide glasses at room temperature, it gave a median 0.8 of the measured value, and 0.65 to 1.1 for eight in ten. About a quarter of those were measured as diffusivities, which we multiplied by our own heat capacities. For 19 oxide and nitride films the median was 0.8 too, but that range was 0.5 to 1.6, and it predicted the changes between one laboratory's films no better than assuming none. In–Zn and In–Ga–Zn oxides read 0.45 to 0.75, and no oxide of Hf or Zr could be checked. Other temperatures are nearly unchecked, and the cold values can be much lower still, as Si₃N₄'s was at 100 K.", "cautions": ["Some of these results are doubtful; see the notes after them."], "at_300_k_w_per_m_k": 0.599, "along_x_y_and_z_at_300_k_w_per_m_k": [0.685, 0.552, 0.56], "by_temperature_w_per_m_k": {"100 K": 0.366, "150 K": 0.46, "200 K": 0.522, "250 K": 0.566, "300 K": 0.599, "400 K": 0.645, "500 K": 0.674, "600 K": 0.693}, "notes_on_the_results": {"cautions": ["In this cell, some interpolated modes away from Γ are imaginary, and are left out."]}}, "dielectric_response": {"method": "Perturbation theory in r²SCAN+rVV10 by our DFT code, on a shifted 2×2×2 mesh, with the ions' part from the harmonic modes at Γ. One soft mode can dominate that part in a cell.", "known_error": "These weren't themselves checked against measurements. In 356 oxide cells both constants were a median 2% above those of a method in VASP, whose static constant erred by about 25% against measured oxides. That one was 1.6 to 1.8 times too high for five of nine films with much La or Zr, and only 0.4 to 0.6 of the four highest measured constants, those of Nb₂O₅, SrTa₂O₆, LaLuO₃ and a bismuth borate.", "electronic_dielectric_constant": 2.34, "static_dielectric_constant": 7.35, "mean_born_charges_e": {"B": 2.0, "Ca": 2.25, "K": 1.18, "Mg": 1.94, "O": -1.62, "Si": 3.01}}, "notes_on_the_results": {"caution": ["In this cell, as last relaxed in r²SCAN+rVV10 by our DFT code, boron has only two neighbours within 2 Å at 1 of 3 sites. The learned potential's fast quench often leaves such atoms, which a real glass needn't have. In r²SCAN+rVV10, cells with them typically have a harmonic mode at 1,800 to 2,100 cm⁻¹, which cells without them lack."]}, "run_times": ["r²SCAN+rVV10 relaxation, perturbation theory with a field and Allen–Feldman sums in our DFT code (98 atoms): 487 s on 16 vCPUs (AMD EPYC)."]}